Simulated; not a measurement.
{"material": "amorphous SiO₂/largely crystalline HfO₂ with an oxide layer of 50% Dy and 50% Sr", "family": "dipole layers between amorphous silica and largely crystalline hafnia", "design": {"dopant": "Dy", "codopant": "Sr", "share": 50}, "added_cations_1e14_per_cm2": {"Dy": 3.63, "Sr": 3.63}, "method": "Learned potentials made this structure. NEP89 quenched the two films, and PET-MAD relaxed them, and then, with every mass set to 25 u, melted the middle of the stack at 5000 K, held it at 3200 K for 4.5 ps, cooled it to 1400 K in 9 ps and then to 100 K, and relaxed it. r²SCAN in our DFT code at 500 eV (PAW, Γ point, dipole correction) then relaxed it for up to 12 steps, towards 0.12 eV/Å. Atoms tagged 0 stayed where the potentials put them, and those tagged 2 moved as one body. The undoped stacks' and crystalline oxides' values were calculated beforehand in our DFT code, with the same PAW files. A threshold shift is the vacuum step of a blank, which is the same stack with a layer of HfO₂, less this stack's. The learned potential is poor for open 4f shells, so it melted Y in place of Dy, and only the DFT relaxation tells the two apart. There Dy is trivalent, with its 4f electrons held in the core, so their levels are left out of the gap.", "check_against_measurements": "This method missed its check: for six elements, differences between mean shifts were 0.32 V off, where 0.25 was allowed and predicting no change gives 0.44. That supports a large change's direction, and not its size. The other quantities are unchecked. Measured with Dy alone, in other stacks: about −0.25 V from a 1 nm cap, of which an unknown share reached the interface (Van Elshocht et al., Journal of Vacuum Science and Technology B 27, 209, 2009). Measured with Sr alone, in other stacks: the most negative of five caps of unknown dose (Kirsch et al., Applied Physics Letters, 2008), whose shifts were 0.25 to 0.6 V in size (Sivasubramani et al., VLSI Symposium 2007).", "limits": "There is no silicon channel, gate metal or fixed charge, and the layer was put at the interface by hand. The potentials have no explicit long-range electrostatics. PET-MAD's energies favour large dipoles more than r²SCAN's do, so it probably exaggerates differences between layers. The slab's free faces can set its gap. The melt's height is fixed by an assumed volume for each oxide, which the added thickness mostly repeats.", "note": "This is one small glass. Its step scatters from glass to glass by 0.6 to 1.2 V, depending on the layer, so only the mean of many is a prediction. A state's shares are as our DFT code divides it among the atoms, and another division would give other shares.", "caution": "Some of these results are doubtful; see the notes after them.", "zero_of_the_shifts": "The blank only adds HfO₂ to HfO₂, which should shift nothing, yet its vacuum step lies 0.26 ± 0.05 V from that of the stack with no layer, for an unknown cause. So the zero of these shifts is unsure by about that much, and those from the blank were mostly more negative than the measured ones.", "threshold_shift_of_all_cells_V": {"mean": -0.905, "standard_error": 0.085, "cells": 127, "mean_from_the_stack_with_no_layer": -0.65}, "r2SCAN": {"vacuum_step_hafnia_less_silica_eV": -0.579, "slab_gap_eV": 4.037, "highest_filled_state_shares": {"O": 0.95, "Si": 0.0, "Hf": 0.04, "Dy": 0.0, "Sr": 0.0}, "lowest_empty_state_shares": {"O": 0.57, "Si": 0.09, "Hf": 0.05, "Dy": 0.19, "Sr": 0.11}, "threshold_shift_V": -1.101, "largest_force_left_eV_per_angstrom": 0.296, "dopants": {"Dy": {"effective_coordination_number": 5.03, "oxygen_bond_angstrom": 2.244, "share_of_its_oxygens_on_Si": 0.33, "share_of_its_oxygens_on_Hf": 0.72}, "Sr": {"effective_coordination_number": 5.71, "oxygen_bond_angstrom": 2.58, "share_of_its_oxygens_on_Si": 0.84, "share_of_its_oxygens_on_Hf": 0.26}}, "Si_O_Si_bridges": 41, "oxygens_on_one_Si": 14, "O_O_bonds": 0}, "structure_from_the_learned_potentials": {"cell_angstrom": [10.5, 10.5, 29.0], "elements": "O O Si O O Si O Si Si O O O Si O O O O O O O O O O Si O O O O O Si Si O Si Si O O O O Si O O O O Si Si O Si Si Si O O Si Si O Si O O O Si O O O Si O Si O O Si O O O Si O O Hf O O O Hf O Hf O O O O O O Hf O O Hf O O O O O Hf O Hf O Hf O Hf O Hf Hf O Hf Hf Hf O Hf O O Hf O O Hf O Hf O Hf O O O O O O O O Hf Hf O Hf O O O O Hf O Hf O O O O Dy O O Dy O Dy O Sr Sr Sr O Sr O O O Dy O", "tags": "101110010000011110111100011001100101111000100010100000101101001000011010121221211211122112111121122211222212222121212122112212211112111222211212111111111111111111", "positions_angstrom": [[9.987, 3.859, 16.101], [4.267, 9.809, 8.855], [4.434, 2.018, 11.13], [0.829, 1.689, 11.72], [4.459, 3.424, 11.786], [1.011, 0.326, 6.808], [6.202, 9.382, 6.935], [2.064, 7.512, 15.719], [4.406, 6.244, 7.277], [1.91, 1.123, 5.706], [3.037, 5.492, 7.667], [6.726, 3.792, 5.247], [10.164, 8.204, 6.695], [1.104, 6.439, 10.086], [8.564, 2.517, 11.687], [1.953, 9.124, 15.603], [0.141, 4.169, 11.383], [7.624, 4.59, 7.665], [2.167, 10.085, 10.599], [8.188, 5.979, 13.635], [6.707, 3.832, 9.958], [3.605, 1.567, 9.765], [8.337, 10.475, 7.925], [10.288, 6.881, 9.237], [7.386, 8.302, 8.974], [1.915, 4.032, 9.443], [8.143, 9.591, 11.258], [5.408, 3.419, 7.529], [9.9, 5.67, 8.231], [4.641, 7.66, 14.393], [0.237, 2.646, 15.242], [10.489, 1.35, 7.513], [3.357, 1.663, 6.233], [1.465, 4.933, 10.744], [8.288, 2.269, 6.593], [2.42, 5.38, 11.936], [5.546, 6.422, 13.745], [3.548, 1.046, 12.226], [7.921, 8.192, 10.555], [9.252, 4.658, 5.743], [2.946, 2.609, 7.514], [0.332, 9.541, 6.082], [6.914, 7.339, 11.594], [2.288, 4.052, 7.842], [7.985, 3.82, 6.275], [8.599, 2.178, 9.229], [7.499, 2.475, 10.438], [4.647, 9.438, 7.314], [2.941, 0.144, 9.27], [0.233, 6.815, 6.06], [1.908, 10.267, 8.032], [6.268, 4.406, 8.518], [8.918, 1.454, 7.832], [4.84, 5.424, 5.911], [1.963, 0.524, 11.98], [10.433, 8.205, 8.309], [7.178, 8.394, 14.051], [10.062, 2.839, 13.732], [7.622, 9.087, 7.589], [9.223, 7.205, 10.4], [4.16, 0.255, 6.461], [5.475, 5.844, 8.485], [10.158, 2.794, 12.103], [4.175, 7.852, 7.067], [10.364, 5.351, 6.698], [8.543, 8.26, 6.536], [1.026, 4.237, 6.841], [7.03, 6.989, 13.201], [1.861, 2.691, 15.074], [4.233, 2.712, 5.317], [6.127, 1.56, 10.891], [5.255, 3.833, 5.932], [7.249, 0.314, 15.198], [6.728, 0.729, 23.693], [7.14, 2.476, 19.703], [6.731, 4.228, 23.703], [1.476, 0.727, 23.693], [5.687, 0.639, 20.097], [2.772, 9.469, 23.324], [5.721, 2.37, 18.255], [6.907, 5.936, 19.497], [9.498, 2.477, 21.934], [4.995, 3.804, 16.154], [8.195, 4.221, 19.824], [4.641, 0.823, 16.373], [9.169, 7.729, 23.745], [6.776, 5.975, 21.741], [4.502, 4.045, 18.079], [5.64, 4.192, 19.989], [6.772, 9.479, 21.736], [1.61, 6.04, 19.614], [0.39, 0.738, 20.076], [2.91, 7.652, 19.651], [5.589, 7.756, 20.02], [6.777, 2.485, 21.739], [8.217, 5.649, 17.709], [9.615, 4.172, 18.315], [1.524, 5.973, 21.741], [2.774, 2.473, 23.327], [6.728, 7.73, 23.694], [7.046, 9.453, 19.637], [0.293, 5.872, 18.102], [8.024, 9.475, 23.319], [4.244, 9.471, 21.934], [0.11, 0.727, 22.219], [8.025, 2.475, 23.323], [8.243, 0.735, 19.893], [8.025, 5.976, 23.326], [2.773, 5.971, 23.328], [0.11, 7.726, 22.22], [3.918, 7.723, 23.751], [4.39, 0.68, 18.502], [3.922, 4.221, 23.753], [0.406, 4.227, 20.096], [5.358, 7.723, 22.223], [0.407, 7.778, 20.077], [4.247, 5.973, 21.94], [9.647, 0.782, 18.361], [1.476, 7.723, 23.696], [0.113, 4.226, 22.224], [2.847, 4.446, 19.25], [1.749, 9.498, 19.617], [9.169, 0.723, 23.744], [9.496, 9.477, 21.928], [5.313, 5.978, 18.13], [3.917, 0.718, 23.746], [1.527, 2.483, 21.74], [4.444, 8.794, 13.292], [3.129, 2.273, 17.994], [0.403, 9.651, 18.081], [4.316, 7.814, 18.167], [5.364, 4.225, 22.227], [8.662, 7.956, 16.117], [1.801, 2.511, 19.615], [8.22, 9.781, 17.844], [4.249, 2.476, 21.94], [1.523, 9.474, 21.737], [9.172, 4.224, 23.747], [5.358, 0.723, 22.221], [8.06, 7.669, 19.64], [7.005, 9.101, 16.112], [1.48, 4.226, 23.701], [0.613, 6.945, 15.266], [9.497, 5.976, 21.937], [5.758, 9.395, 18.021], [9.599, 7.794, 18.157], [1.448, 9.995, 13.07], [2.719, 6.973, 17.113], [9.232, 5.88, 15.466], [3.138, 6.94, 14.55], [2.467, 0.705, 16.021], [2.909, 0.74, 19.963], [6.357, 10.228, 12.7], [2.474, 7.85, 12.054], [10.124, 9.496, 14.578], [3.152, 9.635, 18.032], [3.626, 4.351, 13.806], [5.158, 8.067, 15.909], [8.282, 2.41, 17.875], [10.481, 1.134, 15.888], [6.398, 2.109, 16.209], [0.374, 2.469, 18.23]]}, "structure_after_r2SCAN": {"cell_angstrom": [10.5, 10.5, 29.0], "elements": "O O Si O O Si O Si Si O O O Si O O O O O O O O O O Si O O O O O Si Si O Si Si O O O O Si O O O O Si Si O Si Si Si O O Si Si O Si O O O Si O O O Si O Si O O Si O O O Si O O Hf O O O Hf O Hf O O O O O O Hf O O Hf O O O O O Hf O Hf O Hf O Hf O Hf Hf O Hf Hf Hf O Hf O O Hf O O Hf O Hf O Hf O O O O O O O O Hf Hf O Hf O O O O Hf O Hf O O O O Dy O O Dy O Dy O Sr Sr Sr O Sr O O O Dy O", "tags": "101110010000011110111100011001100101111000100010100000101101001000011010121221211211122112111121122211222212222121212122112212211112111222211212111111111111111111", "positions_angstrom": [[9.949, 3.672, 15.692], [4.267, 9.809, 8.855], [4.42, 2.031, 10.999], [0.824, 1.65, 11.416], [4.445, 3.464, 11.566], [1.011, 0.326, 6.808], [6.202, 9.382, 6.935], [1.923, 6.951, 15.382], [4.406, 6.244, 7.277], [1.91, 1.123, 5.706], [3.037, 5.492, 7.667], [6.726, 3.792, 5.247], [10.164, 8.204, 6.695], [1.098, 6.41, 10.062], [8.486, 2.4, 11.634], [1.647, 8.498, 15.032], [-0.022, 4.102, 11.163], [7.624, 4.59, 7.665], [2.175, 10.006, 10.618], [8.063, 5.708, 13.189], [6.705, 3.824, 9.947], [3.527, 1.533, 9.707], [8.337, 10.475, 7.925], [10.288, 6.881, 9.237], [7.386, 8.302, 8.974], [1.9, 3.988, 9.415], [8.186, 9.437, 11.387], [5.408, 3.419, 7.529], [9.9, 5.67, 8.231], [4.565, 7.321, 14.117], [0.2, 2.392, 14.99], [10.489, 1.35, 7.513], [3.357, 1.663, 6.233], [1.369, 4.866, 10.682], [8.288, 2.269, 6.593], [2.234, 5.224, 11.946], [5.419, 6.143, 13.343], [3.566, 1.08, 12.149], [7.913, 8.125, 10.522], [9.252, 4.658, 5.743], [2.946, 2.609, 7.514], [0.332, 9.541, 6.082], [6.781, 7.209, 11.286], [2.288, 4.052, 7.842], [7.985, 3.82, 6.275], [8.599, 2.178, 9.229], [7.446, 2.439, 10.39], [4.647, 9.438, 7.314], [2.914, 0.082, 9.277], [0.233, 6.815, 6.06], [1.908, 10.267, 8.032], [6.268, 4.406, 8.518], [8.918, 1.454, 7.832], [4.84, 5.424, 5.911], [1.977, 0.577, 11.883], [10.433, 8.205, 8.309], [6.946, 8.121, 13.689], [10.085, 2.59, 13.468], [7.622, 9.087, 7.589], [9.246, 7.189, 10.413], [4.16, 0.255, 6.461], [5.475, 5.844, 8.485], [10.109, 2.697, 11.877], [4.175, 7.852, 7.067], [10.364, 5.351, 6.698], [8.543, 8.26, 6.536], [1.026, 4.237, 6.841], [6.884, 6.713, 12.849], [1.806, 2.276, 14.83], [4.233, 2.712, 5.317], [6.075, 1.502, 10.764], [5.255, 3.833, 5.932], [7.197, 0.063, 14.639], [6.76, 0.597, 23.078], [7.14, 2.301, 19.087], [6.763, 4.096, 23.088], [1.508, 0.594, 23.078], [5.681, 0.519, 19.474], [2.804, 9.337, 22.709], [5.745, 2.173, 17.606], [6.952, 5.786, 18.896], [9.53, 2.344, 21.319], [5.01, 3.691, 15.618], [8.19, 4.074, 19.278], [4.544, 0.654, 15.69], [9.201, 7.596, 23.13], [6.808, 5.843, 21.126], [4.517, 3.9, 17.571], [5.661, 3.999, 19.37], [6.804, 9.346, 21.121], [1.641, 5.951, 18.935], [0.412, 0.608, 19.47], [2.94, 7.59, 19.17], [5.601, 7.652, 19.428], [6.809, 2.353, 21.124], [8.145, 5.495, 17.143], [9.617, 4.019, 17.804], [1.556, 5.84, 21.126], [2.806, 2.34, 22.712], [6.76, 7.598, 23.079], [7.063, 9.351, 19.055], [0.19, 5.749, 17.52], [8.056, 9.343, 22.704], [4.276, 9.339, 21.319], [0.142, 0.594, 21.604], [8.057, 2.342, 22.708], [8.257, 0.58, 19.301], [8.057, 5.843, 22.711], [2.805, 5.838, 22.714], [0.142, 7.593, 21.605], [3.95, 7.59, 23.136], [4.353, 0.554, 17.859], [3.954, 4.089, 23.138], [0.437, 4.104, 19.484], [5.39, 7.591, 21.608], [0.42, 7.655, 19.448], [4.279, 5.841, 21.325], [9.676, 0.648, 17.739], [1.508, 7.59, 23.081], [0.145, 4.094, 21.609], [2.874, 4.346, 18.736], [1.755, 9.37, 19.017], [9.201, 0.591, 23.129], [9.528, 9.344, 21.313], [5.307, 5.844, 17.607], [3.949, 0.585, 23.132], [1.559, 2.35, 21.125], [4.161, 8.53, 13.14], [3.212, 2.227, 17.509], [0.427, 9.522, 17.477], [4.349, 7.665, 17.714], [5.396, 4.093, 21.612], [8.732, 7.834, 15.484], [1.828, 2.399, 19.028], [8.224, 9.621, 17.254], [4.281, 2.343, 21.325], [1.555, 9.341, 21.122], [9.204, 4.092, 23.132], [5.39, 0.591, 21.606], [8.053, 7.543, 19.016], [6.98, 8.89, 15.662], [1.512, 4.093, 23.086], [0.702, 6.152, 14.734], [9.529, 5.843, 21.322], [5.75, 9.294, 17.456], [9.618, 7.71, 17.57], [1.48, 10.24, 13.142], [2.555, 6.635, 16.864], [9.149, 5.659, 15.021], [3.177, 6.476, 14.382], [2.405, 0.083, 15.272], [2.926, 0.57, 19.33], [5.99, 9.948, 12.411], [2.041, 7.642, 12.309], [9.56, 9.71, 13.809], [3.13, 9.464, 17.341], [3.45, 4.039, 13.676], [5.134, 7.782, 15.579], [8.29, 2.272, 17.319], [10.216, 0.905, 15.525], [6.311, 1.962, 15.575], [0.409, 2.338, 17.647]]}, "notes_on_the_results": {"known_limit": "Where our DFT code holds a lanthanide's 4f shell in the core, it uses pslibrary's PAW files with an added f projector. That projector was set by agreement with VASP, so a repeat in VASP isn't wholly independent. "}, "run_times": ["melt and quench of 2 cells with the learned potential PET-MAD, 64 runs (162 atoms): 2,756 to 5,917 s each on 4 vCPUs (AMD EPYC, Intel Xeon).", "r²SCAN relaxation in our DFT code, 128 runs (162 atoms): 117 to 657 s each on 16 vCPUs (AMD EPYC, Intel Xeon).", "HSE06 single point in our DFT code, 3 runs (162 atoms): 577 to 1,061 s each on 16 vCPUs (AMD EPYC, Intel Xeon)."]}